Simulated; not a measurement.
{"formula": "Ba2AuGa3Sn4", "space_group": "P-4m2", "property": "relaxed structure and formation energy", "method": {"name": "r²SCAN", "program": "dft", "known_error": "On alloys and other crystals with few anions or none in our tests, it missed measured formation enthalpies by 0.05 eV per atom and volumes by 1.5% on average. Its competing phases and elements may have used any of our builds. Put on one zero, their energies agreed within 0.13 meV per atom in nine of ten, but about one magnetic run in fifty ended in another state."}, "notes": ["A learned potential took the relaxation's first steps, and DFT finished it. No distortion of lower symmetry was looked for, except any that an order of spins or orbitals brings, so the crystal may be unstable against one.", "The values with spin–orbit coupling rest on a further run, with no atom moved. All the others leave it out.", "The hull is built from a list of measured and predicted phases of these elements, in the same method. Most of those were relaxed by a learned potential and then loosely by DFT, which in a few left the potential's cell as it was.", "In our tests the cohesive energies of 22 transition metals missed by 0.4 eV per atom on average, and a compound carries its elements' errors in proportion.", "The states at the Fermi level are averaged over about 0.1 eV.", "A label such as Ga1 counts that element's sites, in the structure's order.", "The formation energy is relative to bcc Ba, fcc Au, α-Ga and grey Sn.", "Our list of phases has no other structure of this formula, so none was compared.", "r²SCAN puts grey tin, the reference for Sn, about 0.1 eV per atom too far below white tin, the metal (against the real difference in Mehl et al., arXiv:2010.07168). So a metal's formation energy can be about 0.1 eV too high for each Sn atom, as our fit to measured intermetallics also finds, with a wide scatter. That changes its energy above the hull only where elemental Sn is a competing phase."], "structure": {"cell": {"a": 5.002, "c": 10.79}, "sites": [["Ba", "2g", 0, 0.5, 0.2374], ["Au", "1a", 0, 0, 0], ["Ga", "1b", 0.5, 0.5, 0], ["Ga", "2g", 0, 0.5, 0.6258], ["Sn", "1c", 0.5, 0.5, 0.5], ["Sn", "1d", 0, 0, 0.5], ["Sn", "2g", 0, 0.5, 0.8776]], "relaxed_in": "r²SCAN", "before_relaxation": {"source": "a calculated one from the Alexandria database", "space_group": "P-4m2", "cell": {"a": 5.046, "c": 10.909}, "sites": [["Ba", "2g", 0, 0.5, 0.2373], ["Au", "1a", 0, 0, 0], ["Ga", "1b", 0.5, 0.5, 0], ["Ga", "2g", 0, 0.5, 0.6273], ["Sn", "1c", 0.5, 0.5, 0.5], ["Sn", "1d", 0, 0, 0.5], ["Sn", "2g", 0, 0.5, 0.8782]]}}, "values": {"formation_energy_eV_per_atom": -0.483, "energy_above_hull_meV_per_atom": 39, "cohesive_energy_eV_per_atom": 3.39, "band_gap_eV": 0.0, "states_at_fermi_level_per_eV_per_atom": 0.3, "unenhanced_sommerfeld_coefficient_mJ_per_K2_per_mol_of_atoms": 0.71, "density_g_per_cm3": 7.11, "volume_Å3_per_atom": 26.99, "magnetic_order": "none", "formation_energy_with_spin_orbit_eV_per_atom": -0.484, "band_gap_with_spin_orbit_eV": 0.0, "states_at_fermi_level_with_spin_orbit_per_eV_per_atom": 0.31, "dimensions_of_bonding": 3, "is_polar": false, "nearest_neighbours_Å": {"Ga–Sn": 2.72, "Au–Sn": 2.83, "Ba–Au": 3.58}, "neighbours": {"Ba": "2 Au at 3.58 Å, 6 Ga (2 at 3.58 and 4 at 3.83 Å) and 9 Sn (4 at 3.75, 4 at 3.78 and 1 at 3.88 Å)", "Au": "4 Sn at 2.83 Å, 4 Ga at 3.54 Å and 4 Ba at 3.58 Å", "Ga1": "4 Sn at 2.83 Å, 4 Au at 3.54 Å and 4 Ba at 3.58 Å", "Ga2": "5 Sn (1 at 2.72 and 4 at 2.85 Å) and 4 Ba at 3.83 Å", "Sn1 and Sn2": "4 Ga at 2.85 Å, 4 Sn at 3.54 Å and 4 Ba at 3.78 Å", "Sn3": "3 Ga (1 at 2.72 and 2 at 2.83 Å), 2 Au at 2.83 Å and 5 Ba (4 at 3.75 and 1 at 3.88 Å)"}, "lowest_mixture_of_other_formulas": [{"formula": "BaAuSn3", "space_group": "I4mm", "share_of_atoms": 0.5, "formation_energy_eV_per_atom": -0.558, "structure_is_from": "the Materials Project"}, {"formula": "BaGa4", "space_group": "I4/mmm", "share_of_atoms": 0.375, "formation_energy_eV_per_atom": -0.509, "structure_is_from": "the Materials Project"}, {"formula": "BaSn2", "space_group": "P-3m1", "share_of_atoms": 0.075, "formation_energy_eV_per_atom": -0.696, "structure_is_from": "the Materials Project"}, {"formula": "Sn", "share_of_atoms": 0.05}], "energy_above_that_mixture_meV_per_atom": 39}, "notes_on_the_results": {"notes": ["No moments survive from a start with parallel spins."]}, "run_times": {"relaxation_and_ground_state": ["The learned potential PET-MAD, first guess at the structure, which DFT may not use (10 atoms): 13 s on 4 vCPUs (AMD EPYC).", "r²SCAN single point, 4 runs (10 atoms): from 11 s (128 k-points, light settings) to 30 s (384 k-points) on 4 vCPUs (AMD EPYC), summing to 89 s.", "r²SCAN relaxation, 2 runs (10 atoms): 11 s (144 k-points, 5 steps) and 14 s (384 k-points, 4 steps) on 16 vCPUs (AMD EPYC).", "r²SCAN single point with band energies (10 atoms, 192 k-points, bands at 104 k-points): 17 s on 16 vCPUs (AMD EPYC).", "r²SCAN single point with density of states (10 atoms, 64 k-points, 512-point k-mesh for the density of states): 35 s on 4 vCPUs (AMD EPYC).", "r²SCAN+SOC single point with density of states (10 atoms, 64 k-points, 512-point k-mesh for the density of states): 30 s on 16 vCPUs (AMD EPYC).", "Together these used 28 vCPU-minutes."]}}